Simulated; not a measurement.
{"series": "Core levels after adsorption of NH3 on amorphous HfO₂", "what_changes": "how the surface is ended", "about": "These values are gathered from the members' own records, and the series may have further members that aren't given here. A pair of members is compared in the methods that have both. The methods disagree on it if two put it in opposite orders, each by more than any stated margin, and it's otherwise too close to tell if one is within that margin. Signs are counted likewise. A percentage is null where the mean size is within the margin. Agreement between methods doesn't show that they're right.", "quantities": [{"quantity": "N 1s binding energy from the clean face's vacuum level, in eV", "methods_and_checks": ["Plane-wave PAW DFT in VASP 6.6.1, as the difference of total energies with and without a core hole, corrected on a surface for the hole's periodic images. Each functional takes the same structure, which r²SCAN+rVV10 in our DFT code relaxed, mostly from a learned potential's proposal. Each element's binding energies are tied to one measured line, so the functionals' agreement on their size shows little, and it's their changes between members that test them. The runs have a frozen core, and on our test molecules r²SCAN's 2p shifts of Al, Si, P and S were on average 6 to 7% larger than all-electron PySCF's, by up to 0.6 eV, and some metals' were off by as large a share or more. A small shift whose initial- and final-state parts nearly cancel can be off by a larger one. A member with unlike atoms of an element gives the sort that its note names. Unless the quantity names an element, that atom can be of another element from one member to the next, as the one that binds comes first. Outside metals each face has its own zero, its vacuum level, so a change of binding energy between faces includes that of their potentials, and spectra wouldn't show it as it stands. Members can differ in their site and coverage, and their own records have the known errors."], "members": [{"member": "amorphous HfO₂ with 6.7 F per nm²", "note": "1s of N in NH3, bonded to 3 H, and to Hf of the surface; its sort is unchecked against measurements", "r²SCAN": 406.39, "HSE06": 406.46, "PBEsol": 406.3}, {"member": "amorphous HfO₂ with 6.7 OH per nm²", "note": "1s of N in NH3, bonded to 3 H, and to Hf of the surface; its sort is unchecked against measurements", "r²SCAN": 405.18, "HSE06": 405.23, "PBEsol": 405.06}], "agreement": {"margin": 0.1, "all methods": {"on_each_member's_sign": {"agree": 2, "disagree": 0}, "on_each_pair's_order": {"agree": 1, "disagree": 0}}, "HSE06 against r²SCAN": {"on_each_member's_sign": {"agree": 2, "disagree": 0}, "on_each_pair's_order": {"agree": 1, "disagree": 0}, "mean_difference": 0.06, "mean_absolute_difference_as_percent_of_the_mean_size": 0.0, "mean_absolute_difference_in_changes_between_members_as_percent_of_their_mean_size": 1.7}, "PBEsol against r²SCAN": {"on_each_member's_sign": {"agree": 2, "disagree": 0}, "on_each_pair's_order": {"agree": 1, "disagree": 0}, "mean_difference": -0.105, "mean_absolute_difference_as_percent_of_the_mean_size": 0.0, "mean_absolute_difference_in_changes_between_members_as_percent_of_their_mean_size": 2.5}}}, {"quantity": "shift from free NH3's N bonded to 3 H, in eV", "methods_and_checks": ["Plane-wave PAW DFT in VASP 6.6.1, as the difference of total energies with and without a core hole, corrected on a surface for the hole's periodic images. Each functional takes the same structure, which r²SCAN+rVV10 in our DFT code relaxed, mostly from a learned potential's proposal. Each element's binding energies are tied to one measured line, so the functionals' agreement on their size shows little, and it's their changes between members that test them. The runs have a frozen core, and on our test molecules r²SCAN's 2p shifts of Al, Si, P and S were on average 6 to 7% larger than all-electron PySCF's, by up to 0.6 eV, and some metals' were off by as large a share or more. A small shift whose initial- and final-state parts nearly cancel can be off by a larger one. A member with unlike atoms of an element gives the sort that its note names. Unless the quantity names an element, that atom can be of another element from one member to the next, as the one that binds comes first. Outside metals each face has its own zero, its vacuum level, so a change of binding energy between faces includes that of their potentials, and spectra wouldn't show it as it stands. Members can differ in their site and coverage, and their own records have the known errors."], "members": [{"member": "amorphous HfO₂ with 6.7 F per nm²", "note": "1s of N in NH3, bonded to 3 H, and to Hf of the surface; counted from free NH3's N bonded to 3 H; its sort is unchecked against measurements", "r²SCAN": 0.87, "HSE06": 0.94, "PBEsol": 0.78}, {"member": "amorphous HfO₂ with 6.7 OH per nm²", "note": "1s of N in NH3, bonded to 3 H, and to Hf of the surface; counted from free NH3's N bonded to 3 H; its sort is unchecked against measurements", "r²SCAN": -0.34, "HSE06": -0.29, "PBEsol": -0.46}], "agreement": {"margin": 0.1, "all methods": {"on_each_member's_sign": {"agree": 2, "disagree": 0}, "on_each_pair's_order": {"agree": 1, "disagree": 0}}, "HSE06 against r²SCAN": {"on_each_member's_sign": {"agree": 2, "disagree": 0}, "on_each_pair's_order": {"agree": 1, "disagree": 0}, "mean_difference": 0.06, "mean_absolute_difference_as_percent_of_the_mean_size": 9.9, "mean_absolute_difference_in_changes_between_members_as_percent_of_their_mean_size": 1.7}, "PBEsol against r²SCAN": {"on_each_member's_sign": {"agree": 2, "disagree": 0}, "on_each_pair's_order": {"agree": 1, "disagree": 0}, "mean_difference": -0.105, "mean_absolute_difference_as_percent_of_the_mean_size": 17.4, "mean_absolute_difference_in_changes_between_members_as_percent_of_their_mean_size": 2.5}}}, {"quantity": "shift from the substrate's own line, of a surface atom that the species has changed, in eV", "methods_and_checks": ["Plane-wave PAW DFT in VASP 6.6.1, as the difference of total energies with and without a core hole, corrected on a surface for the hole's periodic images. Each functional takes the same structure, which r²SCAN+rVV10 in our DFT code relaxed, mostly from a learned potential's proposal. Each element's binding energies are tied to one measured line, so the functionals' agreement on their size shows little, and it's their changes between members that test them. The runs have a frozen core, and on our test molecules r²SCAN's 2p shifts of Al, Si, P and S were on average 6 to 7% larger than all-electron PySCF's, by up to 0.6 eV, and some metals' were off by as large a share or more. A small shift whose initial- and final-state parts nearly cancel can be off by a larger one. A member with unlike atoms of an element gives the sort that its note names. Unless the quantity names an element, that atom can be of another element from one member to the next, as the one that binds comes first. Outside metals each face has its own zero, its vacuum level, so a change of binding energy between faces includes that of their potentials, and spectra wouldn't show it as it stands. Members can differ in their site and coverage, and their own records have the known errors."], "members": [{"member": "amorphous HfO₂ with 6.7 F per nm²", "note": "4f7/2 of surface Hf bonded to 3 O and 3 F, and to N of the species; its sort is unchecked against measurements", "r²SCAN": 0.62, "HSE06": 0.64, "PBEsol": 0.58}, {"member": "amorphous HfO₂ with 6.7 OH per nm²", "note": "4f7/2 of surface Hf bonded to 6 O, and to N of the species; its sort is unchecked against measurements", "r²SCAN": 0.24, "HSE06": 0.25, "PBEsol": 0.22}], "agreement": {"margin": 0.1, "all methods": {"on_each_member's_sign": {"agree": 2, "disagree": 0}, "on_each_pair's_order": {"agree": 1, "disagree": 0}}, "HSE06 against r²SCAN": {"on_each_member's_sign": {"agree": 2, "disagree": 0}, "on_each_pair's_order": {"agree": 1, "disagree": 0}, "mean_difference": 0.015, "mean_absolute_difference_as_percent_of_the_mean_size": 3.5, "mean_absolute_difference_in_changes_between_members_as_percent_of_their_mean_size": 2.6}, "PBEsol against r²SCAN": {"on_each_member's_sign": {"agree": 2, "disagree": 0}, "on_each_pair's_order": {"agree": 1, "disagree": 0}, "mean_difference": -0.03, "mean_absolute_difference_as_percent_of_the_mean_size": 7.0, "mean_absolute_difference_in_changes_between_members_as_percent_of_their_mean_size": 5.3}}}]}